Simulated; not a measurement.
{"defect": "interstitial O", "place": "0.3 Å into the amorphous SiO₂ from interface 1, Si(110) under SiO₂", "stack": "SiO₂ on Si(110)", "series": ["interstitial O in a stack of SiO₂ on Si(110), by its depth at interface 1, Si(110) under SiO₂", "interstitial O beside site 161 in a stack of SiO₂ on Si(110), and in stacks of the same bonding, by the channel's share of Ge"], "model": "The clean cell has 231 atoms and is 10.9 × 11.5 Å in the plane. It repeats 19 Å of Si and 12 Å of amorphous SiO₂, with no vacuum. In the plane the Si has r²SCAN's lattice constant (a = 5.444 Å). The film is one small, fully bonded network of about 2.3 g/cm³, which stands in for the glass. The channel's atoms with one, two and three bonds to O number 10, 1 and 0 at interface 1, and 10, 0 and 0 at interface 2. The cell is one of 48 networks that were annealed by switching bonds under a model of springs, with six H atoms on chosen sorts of site. The learned potential PET-MAD relaxed the lowest, and r²SCAN chose among eight for a low energy, a clean gap, a small field in the channel and a usual density. The cell was aged until 47 anneals and pushes with PET-MAD proposed nothing that r²SCAN put 0.01 eV lower. r²SCAN then relaxed its atoms and its period. A real interface has many local structures, and this is only one.", "method": "Plane-wave PAW DFT in our DFT code, with waves that fade out about a cutoff of 510 eV and end at 561, the one k-point (¼, ¼, ¼) and 0.01 eV of Gaussian smearing. The meta-GGA r²SCAN and the screened hybrid HSE06 each relaxed all the atoms, at a fixed lattice. The learned potential PET-MAD, which knows no charge, relaxed 78 starts near this site and proposed 16 forms. Rough neutral single points, and then the relaxed states' orbitals, suggested which charges could be stable with the Fermi level between about -1.6 and 2.7 eV on HSE06's scale below. No charge past ±4 was tried, nor past ±2 in a cell that differs from the clean one only by an O atom or an added H. r²SCAN relaxed the likeliest forms, and some that were built by rule, with the charge +1 or 0. In each charge that it held, it also relaxed any new form among the lowest two that another learned potential found from those forms and 32 or more distortions. That search had two rounds, whose starts and forms are counted together, repeats included. The second had more and other distortions, and handed up to twice as many forms to r²SCAN. HSE06 relaxed the lowest of them and further starts, with the charge +1 or 0. Each charge's lowest state was then solved again, in every functional, with a free spin and a search for lower electronic states. A charge counts only if it stays at the defect. Its periodic images are removed by this study's own solution of Komsa and Pasquarello's model, with a Gaussian charge and a fitted dipole between layers of calculated permittivity, lined up at the far atoms. As a check, HSE06 relaxed each state again in a cell of twice the area, without that search. A layer's band edges are calculated apart, in the same functional on a k-mesh, and lined up by the potential at its inner atoms. They are the bulk material's, and lack a thin layer's confinement, though a monolayer's are those of the lone sheet. A crystal's have r²SCAN's shift from spin–orbit coupling, which nothing else has, and a glass's lie in the tails of its bands. No energy has vibrations or temperature.", "known_errors": "Against 10 measured levels of dangling bonds at Si and SiC under SiO₂, HSE06 was 0.58 eV off on average (28% of the gap). That failed our check, as it did no better between like cases than predicting no change. On Si its +1/0 levels were on average 0.31 eV too low (28%), and its 0/−1 levels 0.13 eV too high (12%). On SiC those of a C adatom over a second-layer C, which may not be the measured centre, were 2.01 eV too high (62%). Against 46 measured levels of main-group defects in bulk crystals, placed in the middle of such stacks' channels, HSE06 gave a value for 43, and was 0.13 eV off on average (7% of the gap). That missed our marks, but beat predicting no change between like cases. Against 24 measured levels of transition metals placed likewise, HSE06 was 0.18 eV off on average (13% of the gap). That passed our check. Against 9 measured levels in insulators, which are less surely assigned, HSE06 gave a value for 7, and was 0.54 eV off on average (8% of the insulator's calculated gap), mostly too low. That missed our marks, but beat predicting no change between like cases. Against 36 measured valence offsets at insulators, HSE06 was 0.73 eV off on average (36% of their size), mostly too low. That missed our marks, but beat predicting no change between like cases. HSE06's isotropic hyperfine couplings were a median of 22% from 9 measured ones. That missed our marks, but beat predicting no change between like cases. This stack's HSE06 barrier for holes from Si into amorphous SiO₂, as a mean over its interfaces, is 0.91 eV (20%) under the median of 4 laboratories' measurements. This stack's HSE06 barrier for electrons from the valence edge of Si into amorphous SiO₂, as a mean over its interfaces, is 0.33 eV (8%) under the median of 2 laboratories' measurements. A 4×4 k-mesh moved r²SCAN's formation energies of seven defects by up to 0.03 eV (about 1%) in a stack on Si that is 12 Å wide, and a Si vacancy's by 0.18 eV (about 5%) in one of 11 Å. The search for forms had one round unless the method says two, and it can miss a lower one, above all in a glass. After one round, a harder search put some charge over 0.1 eV lower in r²SCAN in 18 of 70 random defects, by 0.55 eV on average (19% of those formation energies) and up to 1.3. After two, a third round did so in 8 of 50 others, by 0.47 eV on average (23% of those formation energies) and up to 1.0. A state with fewer than two unpaired electrons had our DFT code's light search for lower electronic states, and its standard one lowered none of 180 such states. In 139 defects, VASP's r²SCAN levels on the same structures differed by 0.02 eV on average (0.8% of the first layer's HSE06 gap).", "notes": ["In HSE06's charge 0 the added atom has pushed one of the stack's own over 2 Å away. The place given is the added atom's, and the trap may lie several Å from it.", "None of the other charges that were tried gave HSE06 a deep level in that range. This cell can't show a shallow level.", "The defect may have further levels in its own layer's wider gap, since a charge whose orbital lies in the bands of Si can't be kept on it here."], "conventions": "Edges, levels and orbitals count from each functional's own valence edge of Si, where that layer comes nearest to the defect. A formation energy has the Fermi level there, and exchanges atoms with O₂ molecules. Atoms keep their numbers in the clean stack. The near atoms' places count from the defect's centre, with z across the layers. Each is at its periodic image nearest that, so a bond may cross the cell's edge. An IAO charge is an atom's charge in our DFT code's intrinsic atomic orbitals.", "band_edges_eV": {"HSE06": {"Si": {"valence": 0.0, "conduction": 1.13}, "amorphous SiO₂": {"valence": -3.53, "conduction": 3.94}}, "HISS": {"Si": {"valence": 0.0, "conduction": 1.41}, "amorphous SiO₂": {"valence": -4.01, "conduction": 4.53}}, "TASK": {"Si": {"valence": 0.0, "conduction": 1.0}, "amorphous SiO₂": {"valence": -3.29, "conduction": 5.2}}, "r²SCAN": {"Si": {"valence": 0.0, "conduction": 0.76}, "amorphous SiO₂": {"valence": -2.95, "conduction": 3.41}}, "G₀W₀ from HSE06, in the bulk crystal, on HSE06's scale, with no like correction to the defect's levels": {"known_error": "G₀W₀'s edges aren't shown to be better than the hybrids'. It has no vertex terms or vibrations, its gap of Si is 1.41 eV, or 26% over the 1.12 measured at room temperature, and a start from r²SCAN made seven crystals' gaps 6 to 15% narrower.", "Si": {"valence": -0.55, "conduction": 0.86}}}, "lowest held charges as the Fermi level rises through the gap of Si": {"HSE06": ["0"], "HISS": ["0"], "TASK": ["0"], "r²SCAN": ["0"]}, "charge_states": [{"charge": "0", "formation_energy_eV": {"HSE06": -3.36, "HISS": -3.67, "r²SCAN": -3.54}, "in_HSE06": {"net_spin_moment_mu_B": 0, "atoms": [{"atom": "O232", "bonds_angstrom": {"Si155": 1.599, "Si111": 1.616}, "bond_angles_degrees": [160.0], "iao_charge": -0.92}, {"atom": "Si110", "bonds_angstrom": {"H121": 1.48, "O170": 1.628, "Si120": 2.316, "Si99": 2.347}, "bond_angles_degrees": [105.0, 105.3, 105.4, 111.1, 113.4, 116.4], "iao_charge": 0.64, "iao_charge_in_the_clean_stack": 0.02}, {"atom": "Si111", "bonds_angstrom": {"O232": 1.616, "O170": 1.621, "Si115": 2.322, "Si102": 2.367}, "bond_angles_degrees": [98.4, 103.6, 104.7, 111.6, 117.9, 120.2], "iao_charge": 1.03, "iao_charge_in_the_clean_stack": 0.55}, {"atom": "Si155", "bonds_angstrom": {"O232": 1.599, "O207": 1.61, "O193": 1.611, "O177": 1.613}, "bond_angles_degrees": [106.3, 107.8, 108.6, 108.9, 111.7, 113.6], "iao_charge": 1.83, "iao_charge_in_the_clean_stack": 1.82}, {"atom": "O170", "bonds_angstrom": {"Si111": 1.621, "Si110": 1.628}, "bond_angles_degrees": [135.8], "iao_charge": -0.89, "iao_charge_in_the_clean_stack": -0.9}], "new_bonds_angstrom": {"Si110–O170": 1.63, "Si111–O232": 1.62, "Si155–O232": 1.6}, "broken_bonds_angstrom": {"Si110–Si111": 3.01, "Si155–O170": 4.01}, "largest_move_of_a_host_atom_angstrom": {"within 5 Å": 2.21, "beyond": 0.12}, "included_correction_for_periodic_images_eV": 0.0, "near_atoms_angstrom": {"O232": [0.0, 0.0, 0.0], "Si155": [0.92, -0.71, 1.1], "Si111": [-1.16, 0.2, -1.11], "O170": [-2.08, 1.4, -0.53], "O193": [2.11, -1.44, 0.29], "O177": [1.44, 0.43, 2.12], "O207": [0.1, -1.82, 1.93], "Si102": [0.05, 0.5, -3.12], "Si115": [-2.73, -1.51, -1.03], "Si118": [2.79, -1.46, -1.22], "O161": [1.9, 2.93, -0.08], "Si107": [1.37, -1.46, -3.09], "O227": [-3.61, -1.19, 0.33], "O176": [-0.62, -3.77, 0.39], "Si132": [1.0, 0.93, 3.6], "Si142": [-0.56, -3.29, 1.93], "Si116": [-1.42, -3.48, -1.04], "Si110": [-2.84, 2.7, -1.16], "Si120": [-1.23, 4.36, -1.26], "H121": [-3.9, 3.04, -0.19], "Si99": [-3.96, 2.36, -3.19]}}, "change of HSE06's formation energy in a cell of twice the area, eV": -0.04, "higher_forms_without_the_electronic_search": {"HSE06": [{"eV_higher": 0.05, "net_spin_moment_mu_B": 0, "new_bonds_angstrom": {"Si110–O170": 1.63, "Si111–O232": 1.65, "Si120–O170": 1.62, "Si155–O232": 1.61}, "broken_bonds_angstrom": {"Si110–Si120": 3.03, "Si111–O170": 3.26, "Si155–O170": 5.17}}], "r²SCAN": [{"eV_higher": 0.03, "net_spin_moment_mu_B": 0, "new_bonds_angstrom": {"Si110–O170": 1.63, "Si111–O232": 1.65, "Si120–O170": 1.63, "Si155–O232": 1.62}, "broken_bonds_angstrom": {"Si110–Si120": 3.03, "Si111–O170": 3.28, "Si155–O170": 5.17}}, {"eV_higher": 0.11, "net_spin_moment_mu_B": 0, "new_bonds_angstrom": {"Si102–O232": 1.62, "Si111–O232": 1.61}, "broken_bonds_angstrom": {"Si102–Si111": 3.23}}]}}], "to_add_to_HSE06's_formation_energies_eV": {"with O from amorphous SiO₂ that is in equilibrium with the element Si": 4.29}, "charges_tried_and_not_held": {"HSE06": {"+1": "a hole lay in the stack's own filled states, wholly or in part"}, "r²SCAN": {"+1": "a hole lay in the stack's own filled states, wholly or in part"}}, "agreement_of_the_functionals": {"formation_energies_of_one_sign": "1 of 1"}, "run_times": ["r²SCAN relaxation in our DFT code, 8 runs (231 to 232 atoms): 48 to 378 s each on 16 vCPUs (AMD EPYC, AMD EPYC 9755, Intel Xeon, Intel Xeon 6975P-C, Intel Xeon Platinum 8488C).", "search of the defect's forms with the learned potential PET-MAD, 2 runs (232 atoms): 505 to 533 s each on 16 vCPUs (AMD EPYC).", "r²SCAN single point with a search for lower states in our DFT code, 2 runs (231 to 232 atoms): 91 to 157 s each on 16 vCPUs (AMD EPYC).", "r²SCAN rough single points on the proposed forms in our DFT code, 3 runs (232 atoms): 96 to 138 s each on 16 vCPUs (AMD EPYC, AMD EPYC 9755, Intel Xeon 6975P-C).", "relaxations with a learned potential, and not DFT, 2 runs (232 atoms): 7 to 11 s each on one shared H100.", "HSE06 relaxation in our DFT code (231 atoms): 241 s on 16 vCPUs (AMD EPYC).", "HSE06 single point with a search for lower states in our DFT code, 2 runs (231 to 232 atoms): 30 to 36 s each on one H100.", "HSE06 relaxation in our DFT code, 4 runs (232 to 463 atoms): 14 to 34 s each on one H100.", "HISS single point with a search for lower states in our DFT code, 2 runs (231 to 232 atoms): 44 to 59 s each on one H100.", "TASK single point with a search for lower states in our DFT code (232 atoms): 11 s on one H100.", "TASK single point with a search for lower states in our DFT code (231 atoms): 85 s on 16 vCPUs (AMD EPYC).", "r²SCAN relaxation in our DFT code (231 atoms): 12 s on one H100.", "HSE06 relaxation in our DFT code (462 atoms): 34 s on one H200."]}